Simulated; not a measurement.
{"formula": "Ba2(O2)F6", "space_group": "P-1", "property": "infrared spectrum", "method": {"name": "r²SCAN, from the harmonic vibrations at Γ and the Born charges, with those charges from Berry phases, and with the electronic permittivity in HSE06", "program": "dft", "known_error": "In our tests of r²SCAN on 200 measured infrared and Raman lines of 41 crystals, half of the frequencies were within 1.6% and nine in ten within 7%, soft ones worst, but no intensity was compared with a measurement; none of those tests was on a magnet."}, "notes": ["In our tests HSE06's electronic permittivity was 5% below the measured one in MnO, and 7 to 25% below PBEsol+U's in four oxides.", "By symmetry, the optical modes are 15Ag, seen in Raman spectra alone; and 12Au, seen in infrared spectra alone.", "Only a few kinds of bond are examined in naming a mode's motion, so it may also stretch others.", "The lines are at their harmonic, transverse frequencies. Stability away from Γ wasn't calculated. Intensities are areas, averaged over directions and for a mole of the formula as it's written. A relative one has the largest as 100, and is null where symmetry forbids the line. Only the main shares of the kinetic energy are given.", "The remaining notes are on the crystal's structure and ground state.", "Where the moments lie on non-metals, the gap in r²SCAN can be far narrower than a hybrid functional's.", "r²SCAN can choose the wrong magnetic order, or give one to a crystal that really has none."], "values": {"infrared_active_lines": 12, "strongest_line_cm-1": 142, "its_intensity_km_per_mol": 612, "total_intensity_km_per_mol": 2264, "highest_polar_longitudinal_frequency_cm-1": 358, "lines": [{"frequency_cm-1": 70, "symmetry": "Au", "relative_intensity": 0, "raman_active": false, "kinetic_energy": "F 46%, O 40%"}, {"frequency_cm-1": 79, "symmetry": "Ag", "relative_intensity": null, "raman_active": true, "kinetic_energy": "F 83%, Ba 17%"}, {"frequency_cm-1": 84, "symmetry": "Au", "relative_intensity": 2, "raman_active": false, "kinetic_energy": "O 45%, F 42%"}, {"frequency_cm-1": 93, "symmetry": "Ag", "relative_intensity": null, "raman_active": true, "kinetic_energy": "Ba 74%, F 24%"}, {"frequency_cm-1": 98, "symmetry": "Ag", "relative_intensity": null, "raman_active": true, "kinetic_energy": "F 73%"}, {"frequency_cm-1": 101, "symmetry": "Ag", "relative_intensity": null, "raman_active": true, "kinetic_energy": "Ba 78%, O 16%"}, {"frequency_cm-1": 109, "symmetry": "Ag", "relative_intensity": null, "raman_active": true, "kinetic_energy": "O 54%, Ba 28%, F 18%"}, {"frequency_cm-1": 109, "symmetry": "Au", "relative_intensity": 0, "raman_active": false, "kinetic_energy": "F 64%, O 32%"}, {"frequency_cm-1": 130, "symmetry": "Ag", "relative_intensity": null, "raman_active": true, "kinetic_energy": "Ba 79%, O 15%"}, {"frequency_cm-1": 134, "symmetry": "Au", "relative_intensity": 60, "raman_active": false, "kinetic_energy": "F 53%, O 43%"}, {"frequency_cm-1": 142, "symmetry": "Au", "relative_intensity": 100, "raman_active": false, "kinetic_energy": "F 69%, Ba 16%"}, {"frequency_cm-1": 157, "symmetry": "Au", "relative_intensity": 19, "raman_active": false, "kinetic_energy": "F 51%, O 29%, Ba 20%"}, {"frequency_cm-1": 169, "symmetry": "Au", "relative_intensity": 58, "raman_active": false, "kinetic_energy": "F 81%, Ba 19%"}, {"frequency_cm-1": 180, "symmetry": "Ag", "relative_intensity": null, "raman_active": true, "kinetic_energy": "F 98%"}, {"frequency_cm-1": 183, "symmetry": "Au", "relative_intensity": 11, "raman_active": false, "kinetic_energy": "F 76%, O 24%"}, {"frequency_cm-1": 186, "symmetry": "Ag", "relative_intensity": null, "raman_active": true, "kinetic_energy": "F 97%"}, {"frequency_cm-1": 204, "symmetry": "Ag", "relative_intensity": null, "raman_active": true, "kinetic_energy": "F 97%"}, {"frequency_cm-1": 208, "symmetry": "Au", "relative_intensity": 75, "raman_active": false, "kinetic_energy": "F 71%, O 21%"}, {"frequency_cm-1": 214, "symmetry": "Au", "relative_intensity": 20, "raman_active": false, "kinetic_energy": "F 93%"}, {"frequency_cm-1": 227, "symmetry": "Au", "relative_intensity": 15, "raman_active": false, "kinetic_energy": "F 95%"}, {"frequency_cm-1": 229, "symmetry": "Ag", "relative_intensity": null, "raman_active": true, "kinetic_energy": "F 95%"}, {"frequency_cm-1": 235, "symmetry": "Ag", "relative_intensity": null, "raman_active": true, "kinetic_energy": "F 97%"}, {"frequency_cm-1": 295, "symmetry": "Ag", "relative_intensity": null, "raman_active": true, "kinetic_energy": "F 90%"}, {"frequency_cm-1": 331, "symmetry": "Au", "relative_intensity": 9, "raman_active": false, "kinetic_energy": "F 78%, O 20%"}, {"frequency_cm-1": 428, "symmetry": "Ag", "relative_intensity": null, "raman_active": true, "kinetic_energy": "F 100%"}, {"frequency_cm-1": 438, "symmetry": "Ag", "relative_intensity": null, "raman_active": true, "kinetic_energy": "O 83%, F 17%", "motion": "turns O₂ groups"}, {"frequency_cm-1": 1730, "symmetry": "Ag", "relative_intensity": null, "raman_active": true, "kinetic_energy": "O 100%", "motion": "stretches O–O"}]}, "structure": {"cell": {"a": 4.629, "b": 5.066, "c": 8.08, "alpha": 72.51, "beta": 73.48, "gamma": 89.37}, "sites": [["Ba", "2i", 0.1741, 0.1384, 0.1512], ["O", "2i", 0.4969, 0.5117, 0.5693], ["F", "2i", 0.0119, 0.1971, 0.489], ["F", "2i", 0.2345, 0.6777, 0.0337], ["F", "2i", 0.3559, 0.1521, 0.7829]], "relaxed_in": "r²SCAN", "starting_structure": "a calculated one from the Alexandria database"}, "ground_state": {"method": "r²SCAN", "program": "dft", "energy_above_hull_meV_per_atom": 71, "magnetic_order": "antiferromagnetic"}, "notes_on_the_results": {"notes": ["The Born charges, as means over directions and each element's atoms, are 2.74 for Ba, 0.72 for O and −1.16 for F. A line's dipole needn't follow from the mean Born charges, since their principal values run from 0.21 to 1.66 for O and from −2.20 to −0.37 for F.", "The remaining notes are on the crystal's structure and ground state.", "The crystal's relaxation began in space group C2/m with 10 atoms in the primitive cell, and didn't keep that symmetry."]}, "run_times": {"this_property": ["r²SCAN finite-difference Γ-point phonons with their ground state (20 atoms, 72 k-points, spin-polarised): 12 min on 16 vCPUs (Intel Xeon).", "r²SCAN single point with Berry-phase polarisation, 31 runs (20 atoms, 180 k-points, spin-polarised): 29 s to 2.2 min each on 16 vCPUs, summing to 42 min.", "HSE06 single point (20 atoms, 36 k-points, spin-polarised): 68 s on 16 vCPUs (Intel Xeon).", "HSE06 DFPT permittivity and Born charges with their ground state (20 atoms, 36 k-points, further k-points of its own for the field's response, spin-polarised): 12 min on 32 vCPUs (Intel Xeon).", "Together these used 21 vCPU-hours."]}}